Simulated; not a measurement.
{"formula": "Ba3Sn2S7", "space_group": "P2_1/c", "property": "lattice thermal conductivity", "of": {"temperature_K": 300}, "method": {"name": "the phonons' Boltzmann equation with three-phonon, four-phonon and isotope scattering, and wave-like tunnelling between branches, on forces from r²SCAN+rVV10", "program": "The DFT code, phono3py 4.13 and FourPhonon 1.3, with our own scripts for the force constants", "known_error": "In our test of r²SCAN near 300 K on 7 crystals with such strongly damped phonons, it was typically a factor of 1.4 from the measured value, and mostly too low."}, "notes": ["The conductivity is a mean over directions, for the perfect lattice as it is at 0 K, whether or not that survives to this temperature.", "The force constants were fitted to the forces in 70 randomly displaced supercells, with Born charges found by perturbation theory with r²SCAN.", "The strongest bonds set the cubic forces' share, which says little of a loosely held atom.", "The carriers' medians are weighted by the heat that each mode carries, and that of the free path needn't be the product of the other two. These medians follow whichever modes still carry the heat, so more scattering can raise them.", "Branches are counted from the lowest at each wavevector.", "The phonons' mesh has 105 wavevectors, and a listed mode's share of the heat is that of all its equivalent wavevectors together. The modes nearest Γ also stand for the longer waves that the mesh misses, so their shares, and those of the lowest frequencies, depend on the mesh. The four-phonon rates are sampled at random, so the lifetime and share of a mode that is scattered mostly that way can be far off.", "Tunnelling between branches is in the conductivity, and is left out of the shares of the heat and of the medians.", "An element's sites are numbered in the order in which the structure lists them.", "Wavevectors q are in the reciprocal axes of the conventional cell.", "The values leave out spin–orbit coupling.", "The remaining notes are on the crystal's structure and ground state.", "The gap in r²SCAN+rVV10 is typically 20 to 30% too narrow, by our tests."], "caution": "Some of these results are doubtful; see the notes after them.", "structure": {"cell": {"a": 11.081, "b": 6.77, "c": 18.745, "beta": 100.89}, "sites": [["Ba", "4e", 0.0115, 0.2204, 0.1079], ["Ba", "4e", 0.2416, 0.2227, 0.8342], ["Ba", "4e", 0.4411, 0.2289, 0.6103], ["Sn", "4e", 0.2247, 0.7018, 0.1957], ["Sn", "4e", 0.2945, 0.7021, 0.5032], ["S", "4e", 0.0453, 0.5623, 0.23], ["S", "4e", 0.1733, 0.5802, 0.0667], ["S", "4e", 0.1813, 0.1003, 0.989], ["S", "4e", 0.2524, 0.047, 0.1924], ["S", "4e", 0.2674, 0.6805, 0.8816], ["S", "4e", 0.4059, 0.5297, 0.2467], ["S", "4e", 0.5, 0.7256, 0.5614]], "relaxed_in": "r²SCAN+rVV10", "starting_structure": "a measured one from the Crystallography Open Database"}, "values": {"conductivity_W_per_m_K": 0.49, "conductivity_by_axis_W_per_m_K": {"a": 0.49, "b": 0.47, "c": 0.52}, "principal_conductivities_W_per_m_K": [0.45, 0.47, 0.54], "isotopically_pure_conductivity_W_per_m_K": 0.49, "conductivity_in_100_nm_grains_W_per_m_K": 0.44, "conductivity_by_axis_within_one_100_nm_grain_W_per_m_K": {"a": 0.43, "b": 0.44, "c": 0.46}, "frequency_below_which_heat_is_carried_in_100_nm_grains_cm-1": {"50%": 25, "90%": 96}, "percent_of_heat_by_the_lowest_three_branches_in_100_nm_grains": 54, "lattice_thermal_diffusivity_mm2_per_s": 0.37, "isochoric_heat_capacity_MJ_per_m3_K": 1.34, "heat_carriers": {"median_free_path_nm": 14, "median_speed_km_per_s": 1.9, "median_lifetime_ps": 6.7, "percent_of_heat_capacity_that_carries_half_the_heat": 0.31}, "frequency_below_which_heat_is_carried_cm-1": {"50%": 23, "90%": 82}, "percent_of_heat_by_frequency_cm-1": {"0 to 20": 34, "20 to 40": 45, "40 to 60": 7, "60 to 80": 4, "80 to 100": 3, "100 to 120": 2, "120 to 140": 0, "140 to 160": 1, "160 to 180": 0, "over 180": 5}, "percent_of_heat_by_branch": {"1": 22, "2": 26, "3": 10, "4": 15, "5": 5, "6": 1, "7 to 144": 22}, "modes_that_carry_the_most_heat": [{"branch": 4, "at": "q = (0, 0, 1/3)", "equivalent_wavevectors": 2, "frequency_cm-1": 23, "speed_km_per_s": 3.7, "lifetime_ps": 13, "percent_of_heat": 6.8}, {"branch": 3, "at": "q = (1/5, 0, 0)", "equivalent_wavevectors": 2, "frequency_cm-1": 23, "speed_km_per_s": 3.4, "lifetime_ps": 9.3, "percent_of_heat": 3.8}, {"branch": 2, "at": "q = (1/5, 0, −1/3)", "equivalent_wavevectors": 2, "frequency_cm-1": 17, "speed_km_per_s": 2.2, "lifetime_ps": 20, "percent_of_heat": 3.5}, {"branch": 1, "at": "q = (0, 1/7, 0)", "equivalent_wavevectors": 2, "frequency_cm-1": 14, "speed_km_per_s": 1.9, "lifetime_ps": 21, "percent_of_heat": 3.2}, {"branch": 2, "at": "q = (0, 1/7, 0)", "equivalent_wavevectors": 2, "frequency_cm-1": 15, "speed_km_per_s": 2.0, "lifetime_ps": 18, "percent_of_heat": 3.1}, {"branch": 2, "at": "q = (0, 0, 1/3)", "equivalent_wavevectors": 2, "frequency_cm-1": 13, "speed_km_per_s": 2.0, "lifetime_ps": 20, "percent_of_heat": 3.1}, {"branch": 2, "at": "q = (1/5, 0, 0)", "equivalent_wavevectors": 2, "frequency_cm-1": 12, "speed_km_per_s": 1.9, "lifetime_ps": 24, "percent_of_heat": 3.1}, {"branch": 2, "at": "q = (0, 1/7, 1/3)", "equivalent_wavevectors": 4, "frequency_cm-1": 18, "speed_km_per_s": 2.0, "lifetime_ps": 11, "percent_of_heat": 2.8}], "heat_capacity_weighted_anharmonic_linewidth_percent_of_frequency": 4.5, "cubic_forces_at_classical_thermal_displacements_percent_of_harmonic": 20, "four_phonon_percent_of_heat_carrying_phonons_scattering": 19, "tunnelling_percent_of_conductivity": 43}, "ground_state": {"method": "r²SCAN+rVV10", "program": "dft", "energy_above_hull_meV_per_atom": 9, "magnetic_order": "none"}, "notes_on_the_results": {"notes": ["The direction of the lowest principal value lies 26° from the normal to b and c.", "The conductivity would be 16% higher without four-phonon scattering, and unchanged in the relaxation-time approximation.", "Our own correction for the longest sound waves, which phono3py's mesh samples poorly, gives 12% of the conductivity.", "The grains' walls are taken to scatter every phonon. The conductivity in grains includes 0.21 W/(m K) of tunnelling, which was calculated again with the walls' scattering added to the modes' widths. The values by axis within one grain include tunnelling.", "Tunnelling isn't calculated again for the mean values without four-phonon scattering and with one isotope of each element, but is held at 0.21 W/(m K).", "By the fitted force constants, the lowest optical mode at Γ is 24 cm⁻¹, moving the atoms mostly along a, with 59% of its kinetic energy on Ba (25% on Ba2 and 17% on Ba1), 26% on S and 15% on Sn (14% on Sn2); and the lowest mode of the waves that double the cell, at q = (0, 0, 1/2), is 16 cm⁻¹, moving the atoms mostly along a, with 52% of its kinetic energy on Ba (18% on Ba2 and 17% on Ba1), 24% on Sn (13% on Sn2 and 11% on Sn1) and 24% on S. Under 40 cm⁻¹ the fit can be off by tens of cm⁻¹, and can hide a weak instability. A mode can be low because its atoms are heavy, so these shares needn't show which atom is held most loosely.", "At 300 K its phonons are strongly damped. Heat then also shifts their frequencies, which is left out, and can change the value by a third or more.", "A separate calculation of its harmonic spectrum, by frozen waves, found no imaginary mode at its own wavevectors."]}, "run_times": {"this_property": ["Drawing of randomly displaced supercells: 5 s on 4 vCPUs (Intel Xeon).", "r²SCAN+rVV10 single point, 74 runs: from 16 s (144 atoms, 2 k-points) to 4.0 min (144 atoms, 2×2×2 k-mesh) on 16 vCPUs, summing to 99 min.", "r²SCAN DFPT permittivity and Born charges with their ground state (48 atoms, 12 k-points, further k-points of its own for the field's response): 74 s on 16 vCPUs (Intel Xeon).", "phono3py and FourPhonon, phonon Boltzmann transport with three-phonon scattering and randomly sampled four-phonon processes, after a fit of force constants to given forces (48 atoms, 105 three-phonon q-points): 23 min on 16 vCPUs (AMD EPYC).", "Together these used 33 vCPU-hours."]}}